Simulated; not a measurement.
{"formula": "SrCaZnP2", "space_group": "Cmc2_1", "property": "effective masses", "method": {"name": "r²SCAN without spin–orbit coupling or phonons, as the bare bands' conductivity masses, averaged over each edge's carriers at 300 K", "program": "The DFT code and BoltzTraP2 26.3.1", "known_error": "In our tests against HSE06 with spin–orbit coupling, r²SCAN's mean masses were 8% off for the electrons of 12 semiconductors and 13% off for the holes of nine, which were mostly too light."}, "notes": ["A carrier's mass is the harmonic mean over directions.", "The distance to the next band is the least at one k-point, among the states within 0.1 eV of the edge.", "Coordinates of k are in the reciprocal axes of the conventional cell."], "values": {"electron_mass_mₑ": 0.57, "electron_masses_by_direction_mₑ": {"along c": 0.37, "along a": 0.42, "along b": 5.8}, "electron_density_of_states_mass_mₑ": 1.3, "effective_density_of_conduction_states_at_300_K_per_cm3": 3.9e+19, "conduction_bottom_at": "near k = (0.46, 0.98, 0)", "distance_to_the_next_conduction_band_eV": 1.03, "hole_mass_mₑ": 0.43, "hole_masses_by_direction_mₑ": {"along a": 0.19, "along b": 1.2, "along c": 1.3}, "hole_density_of_states_mass_mₑ": 0.61, "effective_density_of_valence_states_at_300_K_per_cm3": 1.2e+19, "valence_top_at": "Γ", "distance_to_the_next_valence_band_eV": 0.31}, "structure": {"cell": {"a": 4.075, "b": 16.369, "c": 7.348}, "sites": [["Sr", "4a", 0, 0.0315, 0], ["Ca", "4a", 0, 0.2065, 0.33], ["Zn", "4a", 0, 0.3789, 0.1061], ["P", "4a", 0, 0.171, 0.7285], ["P", "4a", 0, 0.4235, 0.7988]], "relaxed_in": "r²SCAN", "starting_structure": "a calculated one, made by putting other elements into a structure from the Materials Project or the Crystallography Open Database and relaxing it with the learned potential PET-OMat"}, "ground_state": {"method": "r²SCAN", "program": "dft", "energy_above_hull_meV_per_atom": 62, "magnetic_order": "none"}, "notes_on_the_results": {"notes": ["The remaining notes are on the crystal's structure and ground state.", "The crystal lies 62 meV per atom above another structure of this formula, one from OQMD in space group Cmc2_1 too but with its atoms arranged differently.", "At its size, the gap in r²SCAN is typically 20 to 40% too narrow, by our tests, and can be under half the real one."]}, "run_times": {"this_property": ["r²SCAN single point with band energies, 2 runs (10 atoms, 120 k-points): 17 s (bands at 1 k-point) and 21 s (bands at 51 k-points) on 4 vCPUs (AMD EPYC).", "r²SCAN single point with band energies, 5 runs (10 atoms, 120 k-points): from 11 s (bands at 320 k-points) to 17 s (bands at 167 k-points) on 16 vCPUs (AMD EPYC), summing to 73 s.", "BoltzTraP2, band interpolation and Boltzmann transport (10 atoms, 4 bands, 672 irreducible k-points): 21 s on 4 vCPUs (Intel Xeon).", "Together these used 23 vCPU-minutes."]}}